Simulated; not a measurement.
{"material": "amorphous HfO₂", "defect": "Si in place of Hf", "method": "These results are calculated by density functional theory, in the hybrid HSE06 unless a key names another functional. The film is modelled by 6 periodic cells, with no surface, which were chosen from 12 for a low energy and a wide gap. First the learned potential PET-MAD-S 1.6 quenched them from the melt at about 70 K/ps, with springs to keep hot anions from pairing. r²SCAN then aged each by keeping whichever of over 100 local disturbances lowered it, and r²SCAN+rVV10 relaxed it to zero stress. Plain r²SCAN then relaxed its atoms once more. Each site is a random Hf atom of a cell. The film only relaxes about the defect, and isn't melted or annealed with it, so an impurity that was there during growth may be bonded otherwise. Our plane-wave PAW DFT code relaxed each charge at fixed volume and spin, first in r²SCAN (500 eV) from distorted starts and from the neighbouring charges' structures, and then in HSE06 (450 eV) from the best of those, at Γ. Spin–orbit coupling and zero-point motion are left out. Charged cells have Kumagai and Oba's correction, and vertical levels that of Gake et al., both in our own code, with the film's dielectric constants from perturbation theory in r²SCAN, at Γ in one to three of its cells.", "known_error": "In our tests, mostly on vacancies, H and main-group guests in oxides and nitrides, a site's thermodynamic level in HSE06 moved by 0.05 eV in VASP at the same structures (root mean square), by 0.2 in a cell four times as large, and by 0.2 with 60% more starts, which moved a mean of six sites by 0.1. Most hardly moved, and a few by 1 eV or more. Those starts moved HSE06's vertical levels by 0.4 eV, and formation energies in both HSE06 and r²SCAN by 0.2, apart from two sites in Si₃N₄. Where we compared them, HSE06's gaps of such cells lay from about 1.5 eV under measured ones (SiO₂ and AlN) to about 1 over (Nb₂O₅), so whether a level near an edge is in a real film's gap isn't settled.", "check_against_measurements": "In HSE06, eleven vertical levels in amorphous oxides were 0.9 eV from measured absorption, photoemission and detrapping energies (root mean square), which misses our bar of 0.6, though an absorption also has the attraction that these leave out. The error in a change was 1.2 eV, against 2.1 for predicting none. HSE06's thermodynamic levels in two silicate glasses failed against redox potentials in melts: under 80% of pairs were in order, and changes were worse than predicting none. A melt compensates each charge and these cells don't, and the errors follow the defect's charge, by about 1 eV for each unit.", "definitions": "A level is the Fermi level at which two relaxed charges are equal in energy, whatever barrier lies between them. A vertical level keeps the atoms of its first charge, and has no attraction between electron and hole. Each method's edges are its own highest filled and lowest empty levels of the same cell with nothing added. They can be tail states, and they and the film's own traps can lie on the miscoordinated atoms that a fast quench leaves. U is the level at which a charge gains an electron less that at which it loses one. It is given only at sites where every carrier is on or beside the defect, and the spin on the Si changes in both steps with no bond between anions made or broken, so its mean needn't be the difference of the mean levels. A carrier counts as spread if under about half of it lies in a sphere of 15 atoms' volume. So small a cell can't hold a shallow, hydrogen-like state. A state with no unpaired electron is spin-restricted. Each method has its own state of each charge, which is the lowest that it found, except that one with a spread carrier has to be 0.7 eV lower to count, and one with a carrier trapped elsewhere 0.5 eV. Charges that weren't tried can be lower, as the film itself can trap further carriers. A bond is any contact within 0.45 Å of the covalent radii's sum that no third atom bridges at over 80°. Formation energies have the Fermi level at the method's own valence edge, and exchange atoms with Si and hcp Hf. They leave out what the glass itself gained, where undoing the defect shows a gain. If the Si held all the change, its formal valence would be the charge plus 4. An atom's spin or share is that in its Voronoi cell.", "charges_tried": ["+1", "0", "−1", "−2"], "site": "3 of 6", "place_angstrom": [9.7, 7.99, 3.35], "bonds_of_the_Hf_that_was_there_in_r2scan": "O at 2.04, O at 2.04, O at 2.09, O at 2.14, O at 2.15, O at 2.18 Å", "the_host_cells_atoms_by_number_of_bonds_in_r2scan": {"Hf": {"5": 1, "6": 13, "7": 21, "8": 1}, "O": {"2": 1, "3": 49, "4": 21, "5": 1}}, "structure_before_relaxing_made_from_the_r2scan_host": {"lattice_angstrom": [[10.938, -0.028, -0.03], [-0.025, 11.198, -0.152], [-0.032, -0.155, 10.97]], "positions_angstrom": {"Hf1": [6.68, 6.66, 3.52], "Hf2": [5.98, 1.16, 1.39], "Hf3": [10.53, 9.28, 6.73], "Hf4": [8.79, 0.35, 9.76], "Hf5": [5.12, 8.15, 1.07], "Hf6": [5.06, 5.29, 9.14], "Hf7": [2.03, 9.23, 1.51], "Hf8": [10.78, 1.2, 7.3], "Hf9": [0.88, 11.02, 4.26], "Hf10": [2.1, 4.07, 8.31], "Hf11": [7.64, 8.37, 9.2], "Hf12": [6.44, 10.15, 6.79], "Hf13": [2.28, 2.23, 1.56], "Hf14": [10.41, 8.07, 0.11], "Hf15": [1.04, 5.84, 5.53], "Hf16": [5.57, 2.1, 8.78], "Hf17": [10.15, 6.3, 8.27], "Hf18": [4.31, 5.18, 5.21], "Hf19": [4.87, 4.41, 1.29], "Hf20": [6.79, 6.37, 6.71], "Hf21": [10.22, 4.42, 2.96], "Hf22": [2.2, 5.89, 10.92], "Hf23": [1.15, -0.02, 10.28], "Hf24": [4.48, 10.11, 9.85], "Hf25": [7.17, 3.62, 3.73], "Hf26": [3.73, 8.35, 4.34], "Hf27": [1.99, 2.65, 5.27], "Hf28": [8.8, 1.16, 4.87], "Hf29": [8.14, 5.59, 0.51], "Hf30": [3.17, 10.43, 6.83], "Hf31": [6.45, 10.24, 3.34], "Hf32": [9.12, 10.87, 1.59], "Hf33": [5.0, 1.33, 5.14], "Hf34": [8.44, 3.49, 8.12], "Hf35": [10.64, 3.07, 10.77], "O36": [4.13, 3.11, 4.81], "O37": [10.12, 0.3, 3.44], "O38": [2.72, 10.81, 8.86], "O39": [5.93, 8.7, 10.24], "O40": [3.45, 8.84, 10.97], "O41": [2.77, 8.72, 6.07], "O42": [6.44, 3.84, 8.11], "O43": [6.55, 6.6, 8.76], "O44": [6.88, 2.2, 5.1], "O45": [9.47, 10.98, 6.2], "O46": [2.85, 4.48, 1.15], "O47": [9.28, 4.02, 1.08], "O48": [10.67, 6.25, 3.95], "O49": [9.57, 6.83, 1.56], "O50": [7.49, 10.39, 8.51], "O51": [5.23, 0.78, 10.31], "O52": [7.72, 0.53, 11.42], "O53": [2.3, 9.81, 3.5], "O54": [0.19, 7.32, 6.65], "O55": [2.79, 6.46, 4.64], "O56": [10.61, 10.83, 8.56], "O57": [3.47, 7.97, 2.3], "O58": [5.57, 10.28, 1.34], "O59": [8.95, 9.64, -0.3], "O60": [5.37, 0.91, 7.2], "O61": [8.14, 7.46, 4.57], "O62": [7.1, 8.33, 7.02], "O63": [10.7, 9.17, 4.68], "O64": [1.09, 4.36, 10.06], "O65": [9.1, 3.02, 3.86], "O66": [0.47, 6.8, 9.77], "O67": [8.19, 9.33, 2.62], "O68": [4.89, 10.07, 5.2], "O69": [5.29, 7.09, 5.11], "O70": [1.27, 7.32, 1.15], "O71": [0.41, 4.92, 7.39], "O72": [1.51, 1.97, 10.61], "O73": [8.54, 5.43, 7.22], "O74": [4.37, 6.29, 0.14], "O75": [7.69, 0.67, 2.88], "O76": [10.01, 2.09, 9.04], "O77": [4.01, 3.38, 8.98], "O78": [9.32, 4.5, 9.63], "O79": [0.77, 4.07, 4.46], "O80": [5.13, 5.16, 3.13], "O81": [9.46, 8.28, 8.15], "O82": [4.26, 2.41, 1.27], "O83": [7.54, 1.86, 9.11], "O84": [6.68, 6.8, 1.4], "O85": [0.9, 9.48, -0.3], "O86": [7.26, 10.9, 5.1], "O87": [6.61, 5.03, 5.09], "O88": [9.15, 2.34, 6.62], "O89": [2.61, 4.49, 6.27], "O90": [5.66, 8.41, 3.12], "O91": [1.95, 1.58, 3.46], "O92": [3.05, 0.81, 5.67], "O93": [2.23, 11.33, 0.97], "O94": [5.2, 0.71, 3.31], "O95": [0.23, 1.56, 5.35], "O96": [3.02, 5.78, 8.99], "O97": [1.09, 10.68, 6.47], "O98": [4.92, 5.58, 7.08], "O99": [10.31, 0.84, 0.31], "O100": [0.56, 3.38, 1.78], "O101": [10.72, 9.29, 1.93], "O102": [6.3, 4.62, -0.23], "O103": [8.11, 5.24, 2.87], "O104": [4.79, 9.66, 7.92], "O105": [6.48, 3.09, 1.97], "O106": [8.74, 6.89, 10.13], "O107": [1.59, 2.31, 7.4], "Si108": [9.7, 7.99, 3.35]}}, "gap_in_hse06_ev": 5.76, "gap_in_r2scan_ev": 4.62, "levels": [{"charges": "+1/0", "above_valence_edge_in_hse06_ev": 0.99, "below_conduction_edge_in_hse06_ev": 4.77, "above_valence_edge_in_r2scan_ev": 0.33, "notes_on_hse06": ["Here a carrier lies mainly on the film's atoms beyond the defect's first neighbours at charge +1, in a trap that the film has anyway or that the defect made."]}, {"charges": "0/−1", "above_valence_edge_in_hse06_ev": 5.17, "below_conduction_edge_in_hse06_ev": 0.59, "above_valence_edge_in_r2scan_ev": 4.31, "notes_on_hse06": ["Here a carrier lies mainly on the film's atoms beyond the defect's first neighbours at charge −1, in a trap that the film has anyway or that the defect made."]}, {"charges": "−1/−2", "above_valence_edge_in_hse06_ev": 4.82, "below_conduction_edge_in_hse06_ev": 0.94, "above_valence_edge_in_r2scan_ev": 4.07, "notes_on_hse06": ["Here a carrier lies mainly on the film's atoms beyond the defect's first neighbours at charge −1, in a trap that the film has anyway or that the defect made."]}, {"charges": "0/−2", "above_valence_edge_in_hse06_ev": 5.0, "below_conduction_edge_in_hse06_ev": 0.76, "above_valence_edge_in_r2scan_ev": 4.19}], "vertical_levels": [{"from_charge": "−2", "to_charge": "−1", "above_valence_edge_in_hse06_ev": 1.74, "below_conduction_edge_in_hse06_ev": 4.02}], "states_in_hse06": [{"charge": "+1", "unpaired_electrons": 1, "carriers": "some trapped elsewhere in the film", "lowest_of_the_charges_tried_at_fermi_levels": "below 0.99 eV", "formation_energy_in_r2scan_ev": 1.87, "correction_included_in_hse06_ev": -0.19, "bonds_of_the_added_Si": "O at 1.63, O at 1.63, O at 1.65, O at 1.67 Å", "atoms_with_most_spin": [{"atom": "O58", "spin": 0.73, "from_the_added_atom_angstrom": 5.8, "bonds": "Hf at 2.19, Hf at 2.26, Hf at 2.39, Hf at 2.49 Å"}, {"atom": "O39", "spin": 0.2, "from_the_added_atom_angstrom": 5.9, "bonds": "Hf at 2.02, Hf at 2.06, Hf at 2.25 Å"}], "other_minima": [{"uncorrected_energy_over_this_in_hse06_ev": 0.61, "unpaired_electrons": 1}, {"uncorrected_energy_over_this_in_hse06_ev": 1.02, "unpaired_electrons": 1, "carriers": "on or beside the defect"}], "unpaired_electrons_tried_in_either_method": [1], "starts": {"HSE06": 3, "r²SCAN": 13}, "largest_force_ev_per_angstrom": 0.042, "relaxed_positions_of_atoms_that_moved_over_0.15_angstrom": {"Hf1": [6.81, 6.68, 3.39], "Hf5": [5.23, 7.91, 0.87], "Hf7": [2.25, 9.27, 1.5], "Hf9": [0.79, 11.12, 3.79], "Hf13": [2.36, 2.46, 1.56], "Hf14": [10.44, 7.85, 0.42], "Hf20": [6.85, 6.28, 6.85], "Hf23": [1.06, -0.16, 10.45], "Hf24": [4.23, 10.19, 10.03], "Hf26": [3.53, 8.35, 4.52], "Hf29": [8.36, 5.34, 0.48], "Hf30": [3.05, 10.48, 6.92], "Hf31": [6.12, 10.11, 3.41], "Hf32": [9.23, 10.85, 1.46], "O37": [9.75, 0.16, 3.56], "O38": [2.54, 10.78, 8.89], "O39": [6.02, 8.88, 10.37], "O40": [3.49, 8.44, 10.87], "O41": [2.74, 8.68, 6.29], "O42": [6.54, 3.98, 7.92], "O43": [6.52, 6.57, 8.94], "O45": [9.35, 11.0, 6.32], "O47": [9.13, 3.58, 1.07], "O48": [10.64, 6.47, 3.96], "O49": [10.08, 5.96, 1.28], "O53": [2.15, 9.61, 3.6], "O57": [4.03, 8.44, 2.46], "O58": [5.3, 10.3, 1.06], "O59": [8.99, 9.56, -0.15], "O61": [8.31, 7.61, 4.38], "O63": [10.53, 9.07, 4.72], "O64": [1.18, 4.23, 10.08], "O66": [0.51, 6.72, 9.92], "O67": [9.75, 8.56, 2.29], "O69": [5.29, 7.22, 4.72], "O70": [1.48, 7.36, 1.34], "O72": [1.5, 1.81, 10.81], "O73": [8.65, 5.5, 7.32], "O74": [4.37, 6.14, 0.11], "O75": [7.47, 0.04, 2.62], "O77": [3.97, 3.38, 8.54], "O80": [5.3, 5.04, 3.18], "O83": [7.59, 1.9, 8.95], "O84": [6.58, 6.22, 1.22], "O85": [0.82, 9.32, -0.11], "O86": [7.12, 10.82, 5.05], "O87": [6.72, 5.15, 5.14], "O90": [6.61, 8.43, 2.42], "O93": [2.85, 11.02, 0.51], "O94": [5.08, 0.61, 3.24], "O98": [4.89, 5.75, 6.99], "O101": [11.53, 10.74, 1.81], "O102": [5.85, 4.01, -0.58], "O104": [4.73, 9.83, 8.02], "O106": [8.79, 6.89, 10.29], "Si108": [9.81, 7.91, 3.81]}}, {"charge": "0", "unpaired_electrons": 0, "lowest_of_the_charges_tried_at_fermi_levels": "above 0.99 eV and below 5.00 eV", "formation_energy_in_r2scan_ev": 2.2, "bonds_of_the_added_Si": "O at 1.63, O at 1.63, O at 1.65, O at 1.67 Å", "unpaired_electrons_tried_in_either_method": [0], "starts": {"HSE06": 1, "r²SCAN": 11}, "largest_force_ev_per_angstrom": 0.054, "relaxed_positions_of_atoms_that_moved_over_0.15_angstrom": {"Hf1": [6.8, 6.69, 3.39], "Hf5": [5.27, 8.0, 0.88], "Hf7": [2.24, 9.3, 1.53], "Hf9": [0.76, 11.1, 3.83], "Hf13": [2.34, 2.42, 1.56], "Hf14": [10.44, 7.85, 0.44], "Hf16": [5.61, 2.24, 8.83], "Hf23": [1.05, -0.16, 10.44], "Hf24": [4.26, 10.19, 10.09], "Hf26": [3.51, 8.35, 4.57], "Hf28": [8.63, 1.11, 4.96], "Hf29": [8.35, 5.35, 0.48], "Hf30": [3.04, 10.46, 6.94], "Hf31": [5.94, 10.16, 3.3], "O37": [9.73, 0.14, 3.58], "O38": [2.53, 10.75, 8.9], "O40": [3.47, 8.47, 10.94], "O41": [2.72, 8.65, 6.34], "O42": [6.54, 3.94, 7.89], "O43": [6.59, 6.51, 8.89], "O45": [9.31, 10.97, 6.29], "O47": [9.1, 3.58, 1.04], "O48": [10.63, 6.44, 3.97], "O49": [10.09, 5.93, 1.27], "O53": [2.13, 9.6, 3.64], "O57": [4.07, 8.51, 2.53], "O58": [5.3, 10.36, 1.16], "O59": [8.97, 9.55, -0.11], "O60": [5.52, 1.0, 7.2], "O61": [8.31, 7.55, 4.45], "O63": [10.52, 9.04, 4.72], "O66": [0.51, 6.73, 9.93], "O67": [9.71, 8.51, 2.32], "O68": [4.73, 10.01, 5.19], "O69": [5.29, 7.23, 4.75], "O70": [1.48, 7.38, 1.37], "O72": [1.48, 1.82, 10.79], "O75": [7.44, 0.09, 2.69], "O77": [3.97, 3.4, 8.57], "O80": [5.27, 5.09, 3.16], "O84": [6.6, 6.28, 1.21], "O85": [0.8, 9.33, -0.09], "O86": [6.99, 10.89, 5.04], "O90": [6.64, 8.46, 2.45], "O92": [3.09, 0.9, 5.81], "O93": [2.79, 11.06, 0.52], "O94": [5.04, 0.75, 3.31], "O98": [4.9, 5.76, 7.0], "O101": [11.5, 10.7, 1.86], "O102": [5.87, 4.06, -0.57], "O104": [4.72, 9.87, 8.03], "O106": [8.8, 6.9, 10.3], "Si108": [9.79, 7.88, 3.84]}}, {"charge": "−1", "unpaired_electrons": 1, "carriers": "some trapped elsewhere in the film", "formation_energy_in_r2scan_ev": 6.5, "correction_included_in_hse06_ev": 0.32, "bonds_of_the_added_Si": "O at 1.63, O at 1.64, O at 1.65, O at 1.67 Å", "atoms_with_most_spin": [{"atom": "Hf27", "spin": 0.28, "from_the_added_atom_angstrom": 6.3, "bonds": "O at 2.11, O at 2.13, O at 2.18, O at 2.20, O at 2.20, O at 2.24, O at 2.33 Å"}, {"atom": "Hf13", "spin": 0.14, "from_the_added_atom_angstrom": 6.8, "bonds": "O at 1.99, O at 2.01, O at 2.03, O at 2.06, O at 2.12 Å"}], "other_minima": [{"uncorrected_energy_over_this_in_hse06_ev": 0.87, "unpaired_electrons": 1, "carriers": "on or beside the defect"}, {"uncorrected_energy_over_this_in_hse06_ev": 1.12, "unpaired_electrons": 1, "carriers": "on or beside the defect"}], "unpaired_electrons_tried_in_either_method": [1], "starts": {"HSE06": 3, "r²SCAN": 23}, "largest_force_ev_per_angstrom": 0.014, "relaxed_positions_of_atoms_that_moved_over_0.15_angstrom": {"Hf1": [6.78, 6.67, 3.4], "Hf5": [5.26, 7.99, 0.88], "Hf7": [2.22, 9.28, 1.53], "Hf9": [0.74, 11.07, 3.84], "Hf13": [2.34, 2.58, 1.7], "Hf14": [10.41, 7.87, 0.43], "Hf16": [5.61, 2.24, 8.85], "Hf23": [1.06, -0.13, 10.49], "Hf24": [4.24, 10.17, 10.09], "Hf26": [3.5, 8.33, 4.57], "Hf28": [8.67, 1.13, 4.98], "Hf29": [8.33, 5.34, 0.47], "Hf30": [3.03, 10.48, 6.95], "Hf31": [5.95, 10.15, 3.3], "O36": [4.29, 3.11, 5.01], "O37": [9.72, 0.15, 3.57], "O38": [2.53, 10.8, 8.91], "O40": [3.45, 8.42, 10.92], "O41": [2.72, 8.67, 6.34], "O42": [6.54, 3.94, 7.89], "O43": [6.56, 6.5, 8.89], "O45": [9.32, 10.98, 6.31], "O47": [9.1, 3.59, 1.03], "O48": [10.61, 6.48, 3.95], "O49": [10.01, 5.98, 1.29], "O53": [2.13, 9.59, 3.64], "O57": [4.03, 8.46, 2.51], "O58": [5.27, 10.35, 1.17], "O59": [8.95, 9.54, -0.13], "O60": [5.53, 0.96, 7.25], "O61": [8.29, 7.57, 4.42], "O63": [10.5, 9.06, 4.72], "O66": [0.49, 6.74, 9.92], "O67": [9.68, 8.55, 2.31], "O68": [4.75, 9.99, 5.18], "O69": [5.26, 7.2, 4.74], "O70": [1.44, 7.38, 1.35], "O72": [1.48, 1.84, 10.94], "O75": [7.43, 0.06, 2.67], "O77": [3.97, 3.39, 8.59], "O79": [0.51, 4.15, 4.56], "O80": [5.26, 5.05, 3.15], "O84": [6.59, 6.26, 1.22], "O85": [0.78, 9.34, -0.11], "O86": [6.99, 10.9, 5.05], "O87": [6.71, 5.15, 5.11], "O90": [6.61, 8.44, 2.45], "O93": [2.8, 10.99, 0.5], "O98": [4.87, 5.73, 6.98], "O100": [0.54, 3.56, 1.8], "O101": [11.49, 10.66, 1.86], "O102": [5.89, 4.05, -0.58], "O104": [4.71, 9.84, 8.03], "Si108": [9.77, 7.91, 3.82]}}, {"charge": "−2", "unpaired_electrons": 0, "carriers": "on or beside the defect", "lowest_of_the_charges_tried_at_fermi_levels": "above 5.00 eV", "formation_energy_in_r2scan_ev": 10.58, "correction_included_in_hse06_ev": 0.7, "bonds_of_the_added_Si": "O at 1.67, O at 1.72, O at 1.72, Hf at 2.76 Å", "unpaired_electrons_tried_in_either_method": [0, 2], "starts": {"HSE06": 2, "r²SCAN": 34}, "largest_force_ev_per_angstrom": 0.009, "relaxed_positions_of_atoms_that_moved_over_0.15_angstrom": {"Hf1": [7.12, 7.13, 3.84], "Hf5": [5.29, 7.88, 0.88], "Hf6": [4.87, 5.2, 9.15], "Hf7": [2.3, 9.33, 1.49], "Hf9": [0.79, 11.16, 3.82], "Hf12": [6.41, 9.87, 6.62], "Hf13": [2.36, 2.42, 1.55], "Hf14": [10.47, 7.9, 0.37], "Hf17": [10.27, 6.42, 8.31], "Hf20": [6.84, 6.01, 7.08], "Hf24": [4.36, 10.14, 10.04], "Hf25": [7.15, 3.92, 3.65], "Hf26": [3.49, 8.37, 4.53], "Hf28": [8.63, 1.28, 4.94], "Hf29": [8.37, 5.41, 0.53], "Hf31": [6.09, 10.09, 3.35], "Hf32": [9.28, 10.85, 1.49], "Hf35": [10.56, 2.92, 10.85], "O37": [9.78, 0.31, 3.55], "O40": [3.53, 8.48, 10.91], "O41": [2.74, 8.73, 6.31], "O42": [6.56, 3.94, 7.93], "O43": [6.49, 6.4, 9.09], "O44": [6.82, 2.54, 5.02], "O46": [2.89, 4.43, 1.3], "O47": [9.13, 3.65, 1.18], "O48": [10.71, 6.48, 3.91], "O49": [10.15, 6.02, 1.25], "O50": [7.56, 10.24, 8.38], "O53": [2.16, 9.65, 3.57], "O57": [4.07, 8.45, 2.49], "O58": [5.35, 10.35, 1.18], "O60": [5.17, 0.98, 7.26], "O61": [7.07, 8.92, 4.79], "O62": [7.03, 8.0, 7.22], "O63": [10.55, 9.07, 4.65], "O67": [9.82, 8.68, 2.21], "O68": [4.73, 10.03, 5.19], "O69": [5.14, 7.19, 4.75], "O70": [1.5, 7.41, 1.32], "O72": [1.5, 1.83, 10.76], "O73": [8.72, 5.41, 7.43], "O74": [4.26, 6.13, 0.15], "O75": [7.53, 0.02, 2.71], "O77": [3.91, 3.38, 8.53], "O78": [9.23, 4.33, 9.81], "O80": [5.26, 4.96, 3.25], "O83": [7.54, 1.79, 8.92], "O84": [6.51, 6.07, 0.99], "O85": [0.85, 9.38, -0.13], "O86": [6.89, 11.35, 5.22], "O87": [6.95, 5.43, 5.15], "O90": [6.69, 8.33, 2.33], "O93": [2.84, 11.06, 0.47], "O101": [11.55, 10.78, 1.84], "O102": [5.67, 3.9, -0.59], "O103": [8.24, 5.51, 2.86], "O106": [8.85, 6.9, 10.24], "Si108": [9.76, 7.91, 3.75]}}]}